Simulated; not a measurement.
{"formula": "W3Se4S2", "space_group": "P-6m2", "property": "orbital make-up of the electronic states", "method": {"name": "r²SCAN+rVV10, with Löwdin's projections of the states", "program": "our DFT code", "known_error": "In our tests on 61 crystals, our DFT code and VASP agreed within 0.05 eV on a centre and 1 point on a share nine times in ten, but another choice of orbitals often changes a share by 10 to 60% of itself, and typically moves a centre by 0.1 eV, or by 0.3 for an early metal's d and 0.7 for a metal's p."}, "notes": ["Our DFT code projects the states on free atoms' orbitals, made orthogonal by Löwdin's method, and our own script averages over energy, so counts and shares are approximate.", "A shell's centre is the mean energy of the middle 80% of its filled states, over all its element's atoms, and its marks are the means around their 10% and 90% points. Its count includes its share of the bonds, so a formally empty shell has one too.", "Energies are from the valence-band top, and states are counted down to −17 eV. A shell may have gaps between its marks, so its centre is a mean and needn't be a level. Weight in a distant band can pull a mark far out, and the centre too.", "The shares of the highest filled and the lowest empty state are means over any states that are degenerate with them. Those within 0.3 eV can differ, since a flatter band nearby can outweigh that state.", "The rest of the states lies in shells that aren't named, such as most elements' outer s, or in no orbital, as between the atoms. Most metals' empty p shells aren't projected on, so their neighbours' counts and shares take in part of that weight.", "These states are calculated without spin–orbit coupling, which would split Se 4p and W 5d.", "The remaining notes are on the crystal's structure and ground state.", "With spin–orbit coupling a gap in r²SCAN+rVV10 is usually too narrow, so it needn't be nearer the real one than the gap without."], "caution": "The crystal's structure or ground state is in some doubt; see the notes after the results.", "structure": {"cell": {"a": 3.253, "c": 20.001}, "sites": [["W", "1a", 0, 0, 0], ["W", "2h", "1/3", "2/3", 0.3197], ["Se", "2g", 0, 0, 0.2356], ["Se", "2g", 0, 0, 0.4038], ["S", "2h", "1/3", "2/3", 0.0768]], "relaxed_in": "r²SCAN+rVV10", "starting_structure": "a calculated one from the Alexandria database"}, "values": {"filled_shells": {"W 5d": {"electrons_per_atom": 5.0, "centre_eV": -3.39, "lower_mark_eV": null, "upper_mark_eV": -0.9}, "Se 4p": {"electrons_per_atom": 4.2, "centre_eV": -3.6, "lower_mark_eV": -6.1, "upper_mark_eV": -1.3}, "S 3p": {"electrons_per_atom": 4.3, "centre_eV": -4.35, "lower_mark_eV": -6.7, "upper_mark_eV": -2.2}}, "shares_within_0.3_eV_of_the_valence_band_top_percent": {"W 5d": 71, "Se 4p": 18, "S 3p": 6, "the rest": 5}, "shares_within_0.3_eV_of_the_conduction_band_bottom_percent": {"W 5d": 83, "S 3p": 7, "the rest": 10}, "shares_of_the_highest_filled_state_percent": {"W 5d": 63, "S 3p": 15, "Se 4p": 14, "the rest": 7}, "shares_of_the_lowest_empty_state_percent": {"W 5d": 83, "S 3p": 6, "the rest": 11}}, "ground_state": {"method": "r²SCAN+rVV10", "program": "our DFT code", "energy_above_hull_meV_per_atom": 21, "magnetic_order": "none"}, "notes_on_the_results": {"notes": ["Part of W 5d lies far down, among the s bands, which pull its lower mark down to −8.7 eV, so that isn't given as a value.", "The remaining notes are on the crystal's structure and ground state.", "At its size, the gap in r²SCAN+rVV10 is typically 20 to 40% too narrow, by our tests, and can be under half the real one."]}, "run_times": {"this_property": ["Our DFT code, r²SCAN+rVV10 single point with density of states (9 atoms, 300 k-points, 1,200-point k-mesh for the density of states): 17 s on 16 vCPUs (AMD EPYC)."]}}